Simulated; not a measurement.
{"formula": "KYP2O7", "space_group": "Cmcm", "property": "electric field gradients and quadrupole couplings", "method": {"name": "r²SCAN", "program": "dft", "known_error": "In our tests on 74 crystals, 83 quadrupole couplings of various elements lay typically 10% from the measured ones, and within 25% four times in five, though small ones can be far off."}, "notes": ["The gradients are for atoms at rest. Vzz is the tensor's principal value of largest size. A coupling is the size of eQVzz/h, for the isotope's tabulated quadrupole moment Q (Stone, IAEA, INDC(NDS)-0833, 2021). A site's number counts its element's sites in the structure's order.", "The remaining notes are on the crystal's structure and ground state.", "The gap in r²SCAN is typically 20 to 30% too narrow, by our tests."], "structure": {"cell": {"a": 5.744, "b": 9.21, "c": 12.212}, "sites": [["K", "4c", 0, 0.3027, 0.25], ["Y", "4a", 0, 0, 0], ["P", "8f", 0, 0.3574, 0.6293], ["O", "4c", 0, 0.719, 0.25], ["O", "8f", 0, 0.2301, 0.552], ["O", "16h", 0.2197, 0.4486, 0.6242]], "relaxed_in": "r²SCAN", "starting_structure": "a calculated one from the Materials Project"}, "values": {"sites": {"K": {"Vzz_1e21_V_per_m2": 1.14, "asymmetry": 0.33, "Vzz_axis": "along c", "isotope": "39K", "quadrupole_coupling_size_MHz": 1.66, "highest_NQR_line_MHz": 0.848}, "Y": {"Vzz_1e21_V_per_m2": 3.28, "asymmetry": 0.66}, "P": {"Vzz_1e21_V_per_m2": 6.09, "asymmetry": 0.03}, "O1": {"Vzz_1e21_V_per_m2": 12.4, "asymmetry": 0.46, "isotope": "17O", "quadrupole_coupling_size_MHz": 7.66, "highest_NQR_line_MHz": 2.21}, "O2": {"Vzz_1e21_V_per_m2": 8.49, "asymmetry": 0.18, "isotope": "17O", "quadrupole_coupling_size_MHz": 5.26, "highest_NQR_line_MHz": 1.57}, "O3": {"Vzz_1e21_V_per_m2": 8.29, "asymmetry": 0.04, "isotope": "17O", "quadrupole_coupling_size_MHz": 5.13, "highest_NQR_line_MHz": 1.54}}}, "ground_state": {"method": "r²SCAN", "program": "dft", "energy_above_hull_meV_per_atom": 14, "magnetic_order": "none"}, "run_times": {"this_property": ["r²SCAN single point with electric field gradients (22 atoms, 147 k-points): 6 s on 16 vCPUs (AMD EPYC)."]}}